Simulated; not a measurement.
{"formula": "LiC5H3O4N2·H2O", "space_group": "P1", "property": "electronic permittivity and Born charges", "method": {"name": "HSE06 perturbation theory, with the ions held, on the structure from r²SCAN+rVV10", "program": "dft", "known_error": "In our tests of HSE06 on 19 crystals without moments, the electronic permittivity was typically 2% from the measured one, and at worst 35% too low, but no tested crystal was molecular or hydrogen-bonded."}, "notes": ["The indices and the reflectance, at normal incidence, hold well below the gap and above the vibrations, and the polarisability is by Clausius and Mossotti's relation. A single permittivity is a mean over directions, and the single index and the reflectance follow from the mean electronic permittivity. The principal indices are listed lowest first, and the birefringence is their spread.", "Tensors have x along a and y in the plane of a and b, and a Born tensor is that of the atom at its site's listed position, with a row for each direction of the field. An element's sites are numbered in the structure's order.", "The structure's stability wasn't tested in HSE06.", "The remaining notes are on the crystal's structure and ground state.", "The gap in r²SCAN+rVV10 is typically 20 to 30% too narrow, by our tests."], "values": {"electronic_permittivity": 2.63, "refractive_index": 1.62, "principal_refractive_indices": [1.409, 1.695, 1.742], "birefringence": 0.333, "reflectance_below_the_gap": 0.056, "electronic_polarisability_Å3_per_formula_unit": 13.8, "electronic_permittivity_tensor": [[2.57, 0.4, -0.16], [0.4, 2.46, 0.3], [-0.16, 0.3, 2.86]], "born_charges_e": [{"site": "Li", "mean": 1.21, "tensor": [[1.1, 0.12, -0.05], [0.03, 1.02, 0.17], [-0.13, -0.02, 1.51]]}, {"site": "C1", "mean": 1.74, "tensor": [[2.01, 0.65, -0.79], [0.58, 1.17, 0.07], [-1.06, -0.13, 2.05]]}, {"site": "C2", "mean": 1.79, "tensor": [[1.32, 0.65, -0.2], [0.83, 1.54, 0.74], [0.25, 1.09, 2.52]]}, {"site": "C3", "mean": 0.55, "tensor": [[0.29, -0.07, -0.2], [-0.29, 0.09, 0.31], [-0.7, -0.13, 1.27]]}, {"site": "C4", "mean": -0.72, "tensor": [[-0.59, -0.33, -0.14], [-0.52, -0.84, -0.34], [-0.54, -0.67, -0.72]]}, {"site": "C5", "mean": 1.75, "tensor": [[1.82, 0.7, -0.62], [0.82, 1.42, 0.43], [-0.47, 0.6, 2.02]]}, {"site": "O1", "mean": -1.47, "tensor": [[-1.76, -0.62, 0.66], [-0.54, -1.18, 0.17], [0.66, 0.11, -1.49]]}, {"site": "O2", "mean": -1.37, "tensor": [[-1.57, -0.34, 0.85], [-0.35, -0.83, 0.24], [0.86, 0.34, -1.71]]}, {"site": "O3", "mean": -1.2, "tensor": [[-1.01, -0.1, 0.23], [-0.04, -1.01, -0.12], [0.13, -0.07, -1.58]]}, {"site": "O4", "mean": -1.5, "tensor": [[-0.94, -0.34, -0.18], [-0.38, -1.26, -0.92], [-0.32, -0.96, -2.31]]}, {"site": "O5", "mean": -1.33, "tensor": [[-1.03, -0.17, 0.16], [-0.28, -1.15, -0.5], [-0.04, -0.65, -1.83]]}, {"site": "N1", "mean": -1.12, "tensor": [[-1.01, -0.27, 0.5], [-0.32, -0.8, -0.13], [0.45, -0.23, -1.55]]}, {"site": "N2", "mean": -1.06, "tensor": [[-1.16, -0.66, -0.03], [-0.26, -0.73, -0.53], [0.93, 0.31, -1.28]]}, {"site": "H1", "mean": 0.63, "tensor": [[0.43, 0.02, -0.35], [0.02, 0.35, -0.15], [-0.23, -0.15, 1.12]]}, {"site": "H2", "mean": 0.64, "tensor": [[0.91, 0.54, 0.08], [0.47, 0.86, -0.01], [0, -0.03, 0.15]]}, {"site": "H3", "mean": 0.63, "tensor": [[0.7, 0.26, 0.05], [0.3, 0.6, 0.13], [0.23, 0.18, 0.59]]}, {"site": "H4", "mean": 0.66, "tensor": [[0.35, -0.01, 0.02], [-0.04, 0.58, 0.47], [-0.05, 0.4, 1.05]]}, {"site": "H5", "mean": 0.17, "tensor": [[0.14, -0.04, 0.01], [-0.04, 0.18, -0.01], [0.02, 0, 0.19]]}]}, "structure": {"cell": {"a": 4.912, "b": 5.221, "c": 6.661, "alpha": 88.79, "beta": 78.18, "gamma": 78.93}, "sites": [["Li", "1a", 0.0007, 0.0003, 0.0029], ["C", "1a", 0.3885, 0.2966, 0.741], ["C", "1a", 0.6463, 0.2141, 0.387], ["C", "1a", 0.7614, 0.5241, 0.6031], ["C", "1a", 0.8115, 0.4026, 0.4173], ["C", "1a", 0.9214, 0.7272, 0.6542], ["O", "1a", 0.1267, 0.7713, 0.5199], ["O", "1a", 0.1964, 0.2592, 0.8818], ["O", "1a", 0.3054, 0.7877, 0.1178], ["O", "1a", 0.6753, 0.0913, 0.2235], ["O", "1a", 0.8339, 0.8317, 0.8277], ["N", "1a", 0.4446, 0.1701, 0.5542], ["N", "1a", 0.5569, 0.4699, 0.7596], ["H", "1a", 0.232, 0.7457, 0.2608], ["H", "1a", 0.3216, 0.0331, 0.5415], ["H", "1a", 0.4466, 0.8915, 0.1306], ["H", "1a", 0.5104, 0.5739, 0.8962], ["H", "1a", 0.9727, 0.4434, 0.2906]], "relaxed_in": "r²SCAN+rVV10", "starting_structure": "a measured one from the Crystallography Open Database"}, "ground_state": {"method": "r²SCAN+rVV10", "program": "dft", "energy_above_hull_meV_per_atom": 84, "magnetic_order": "none"}, "notes_on_the_results": {"notes": ["Light that passes straight through the layers has indices of 1.695 and 1.741, which differ by 0.047."]}, "run_times": {"this_property": ["HSE06 single point (18 atoms, 18 k-points): 36 s on 16 vCPUs (Intel Xeon).", "HSE06 DFPT permittivity and Born charges with their ground state (18 atoms, 18 k-points, further k-points of its own for the field's response): 43 s on 16 vCPUs (Intel Xeon).", "Together these used 21 vCPU-minutes."]}}